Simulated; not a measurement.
{"formula": "Co2Ni3Rh", "space_group": "C2/m", "property": "plasma frequency and Fermi velocity", "method": {"name": "r²SCAN", "program": "The DFT code and BoltzTraP2 26.3.1", "known_error": "In our tests on 28 metals, its plasma frequencies missed the measured ones by 13% in the median and were mostly too high, most of all in the magnets Fe and FeSn, at 1.7 and 2.6 times the measured."}, "notes": ["BoltzTraP2 interpolated the bands from 3493 irreducible k-points. The sums over the Fermi surface are at 300 K, without spin–orbit coupling. The plasma frequency is Drude's, unscreened. All electrons are taken to have one mean free path λ, which isn't calculated. Correlations that make electrons heavier are left out.", "These are the figures of the magnetic order that is given, and can change much with that order.", "The remaining notes are on the crystal's structure and ground state.", "r²SCAN puts the magnetic metals Cr, Fe and Co too low in energy beside many of their compounds, so one that has been made can seem unstable, most of all where that element is among its competing phases.", "r²SCAN can give a metal moments that are too large, or that the real one lacks, and can choose the wrong order."], "caution": "The crystal's structure or ground state is in some doubt; see the notes after the results.", "values": {"plasma_frequency_eV": 5.39, "rms_fermi_velocity_1e5_m_per_s": 3.64, "resistivity_times_mean_free_path_1e-16_ohm_m2": 8.36, "lowest_plasma_frequency_eV": 4.85, "highest_plasma_frequency_eV": 6.29, "resistivity_times_mean_free_path_along_best_axis_1e-16_ohm_m2": 5.44, "resistivity_times_mean_free_path_along_worst_axis_1e-16_ohm_m2": 11.7, "spin_polarisation_of_current_percent": 54}, "structure": {"cell": {"a": 15.323, "b": 2.556, "c": 8.177, "beta": 122.35}, "sites": [["Co", "4i", 0.0618, 0, 0.1942], ["Co", "4i", 0.2726, 0, 0.6438], ["Ni", "4i", 0.0552, 0, 0.6754], ["Ni", "4i", 0.2805, 0, 0.1594], ["Ni", "4i", 0.3902, 0, 0.5158], ["Rh", "4i", 0.3909, 0, 0.0134]], "relaxed_in": "r²SCAN", "starting_structure": "a calculated one from the Alexandria database"}, "ground_state": {"method": "r²SCAN", "program": "dft", "energy_above_hull_meV_per_atom": 40, "magnetic_order": "ferromagnetic"}, "notes_on_the_results": {"notes": ["The plasma frequency is 6.29 eV along b, 4.90 at 12° from the normal to the bc plane and 4.85 at 12° from c, with a root mean square of 5.39.", "The resistivity times λ is 5.44 × 10⁻¹⁶ Ω m² along b, 11.2 at 8° from the normal to the ab plane and 11.7 at 8° from a, with a harmonic mean of 8.36.", "The mean plasma frequency is 4.73 eV for the majority spin and 2.58 eV for the minority spin, which add in squares. In these sums the two spins have 0.14 and 0.80 states per eV and atom, with root-mean-square velocities of 8.16 and 1.89 × 10⁵ m/s. With one relaxation time, the current's spin polarisation is 54%, in favour of the majority spin.", "The remaining notes are on the crystal's structure and ground state.", "The ground state leaves out spin–orbit coupling, which is strong on Rh, and can change or remove the moments, and with them the order and any gap."]}, "run_times": {"this_property": ["r²SCAN single point with band energies, 25 runs (12 atoms, 640 k-points, spin-polarised): from 31 s (bands at 291 k-points) to 2.9 min (bands at 282 k-points) on 16 vCPUs, summing to 33 min.", "BoltzTraP2, band interpolation and Boltzmann transport, 3 runs (12 atoms, 30 bands): from 31 s (152 irreducible k-points) to 46 s (464 irreducible k-points) on 4 vCPUs (AMD EPYC), summing to 1.9 min.", "BoltzTraP2, band interpolation and Boltzmann transport (12 atoms, 30 bands, 3,493 irreducible k-points): 71 s on 32 vCPUs (Intel Xeon).", "Together these used 9.6 vCPU-hours."]}}